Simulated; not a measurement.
{"formula": "MgScInBr6", "space_group": "P312", "property": "relaxed structure and formation energy", "method": {"name": "r²SCAN+rVV10", "program": "dft"}, "notes": ["A learned potential took the relaxation's first steps, and DFT finished it. No distortion of lower symmetry was looked for, except any that an order of spins or orbitals brings, so the crystal may be unstable against one.", "The hull is built from a list of measured and predicted phases of these elements, in the same method. Most of those were relaxed by a learned potential and then loosely by DFT, which in a few left the potential's cell as it was.", "In our tests the cohesive energies of 22 transition metals missed by 0.4 eV per atom on average, and a compound carries its elements' errors in proportion.", "Through its 6 Br, Mg shares edges with 3 Sc, and corners with 6 In. Through its 6 Br, Sc shares edges with 3 Mg, and corners with 6 In. Through its 6 Br, In shares corners with 6 Mg and 6 Sc.", "Our list of phases has no other structure of this formula, so none was compared.", "The gap of a halide in r²SCAN+rVV10 is typically 25 to 35% too narrow, by our tests."], "structure": {"cell": {"a": 6.882, "c": 6.968}, "sites": [["Mg", "1a", 0, 0, 0], ["Sc", "1c", "1/3", "2/3", 0], ["In", "1f", "2/3", "1/3", 0.5], ["Br", "6l", 0.04, 0.335, 0.2206]], "relaxed_in": "r²SCAN+rVV10", "before_relaxation": {"source": "a calculated one from the Alexandria database", "space_group": "P312", "cell": {"a": 6.973, "c": 7.258}, "sites": [["Mg", "1a", 0, 0, 0], ["Sc", "1c", "1/3", "2/3", 0], ["In", "1f", "2/3", "1/3", 0.5], ["Br", "6l", 0.0397, 0.3361, 0.2121]]}}, "values": {"formation_energy_eV_per_atom": -1.572, "energy_above_hull_meV_per_atom": 32, "cohesive_energy_eV_per_atom": 3.52, "band_gap_eV": 2.24, "gap_is_direct": false, "least_direct_gap_eV": 2.32, "density_g_per_cm3": 3.86, "volume_Å3_per_atom": 31.75, "magnetic_order": "none", "dimensions_of_bonding": 3, "is_polar": false, "nearest_neighbours_Å": {"Sc–Br": 2.65, "Mg–Br": 2.67, "In–Br": 3.22}, "neighbours": {"Mg": "6 Br at 2.67 Å [MgBr₆ octahedron, angles 83 to 98°]", "Sc": "6 Br at 2.65 Å [ScBr₆ octahedron, angles 84 to 98°]", "In": "6 Br at 3.22 Å [InBr₆ octahedron]", "Br": "1 Sc at 2.65 Å, 1 Mg at 2.67 Å and 1 In at 3.22 Å"}, "shortest_distances_of_other_pairs_Å": {"Mg–Sc": 3.97}, "lowest_mixture_of_other_formulas": [{"formula": "ScBr3", "space_group": "R-3", "share_of_atoms": 0.444, "formation_energy_eV_per_atom": -1.954, "structure_is_by_analogy": true}, {"formula": "MgBr2", "space_group": "P-3m1", "share_of_atoms": 0.333, "formation_energy_eV_per_atom": -1.71, "structure_is_from": "the Materials Project"}, {"formula": "InBr", "space_group": "Cmcm", "share_of_atoms": 0.222, "formation_energy_eV_per_atom": -0.741, "structure_is_from": "the Materials Project"}], "energy_above_that_mixture_meV_per_atom": 32}, "notes_on_the_results": {"notes": ["The formation energy is relative to hcp Mg, hcp Sc (ferromagnetic in r²SCAN+rVV10, unlike the real metal; the moments lower that metal by about 40 meV per Sc atom), fcc In and solid Br₂.", "No moments survive from a start with parallel spins.", "The band gap is indirect, from A to L. The least direct gap lies at A."], "on_the_method": {"known_error": "On compounds with a large volume per atom in our tests, it missed measured formation enthalpies by 0.06 eV per atom and volumes by 1.7% on average. Its competing phases and elements may have used any of our builds. Put on one zero, their energies agreed within 0.13 meV per atom in nine of ten, but about one magnetic run in fifty ended in another state."}}, "run_times": {"relaxation_and_ground_state": ["The learned potential PET-MAD, first guess at the structure, which DFT may not use (9 atoms): 14 s on 4 vCPUs (AMD EPYC).", "r²SCAN+rVV10 single point (9 atoms, 4×4×4 k-mesh, spin-polarised): 24 s on 4 vCPUs (Intel Xeon).", "r²SCAN+rVV10 relaxation (9 atoms, 4×4×4 k-mesh, 7 steps): 22 s on 4 vCPUs (Intel Xeon).", "r²SCAN+rVV10 relaxation (9 atoms, 150 k-points, 2 steps): 6 s on 16 vCPUs (AMD EPYC).", "r²SCAN+rVV10 single point with band energies, 2 runs (9 atoms, 4×4×4 k-mesh): 13 s (bands at 9 k-points) and 22 s (bands at 35 k-points) on 4 vCPUs (Intel Xeon).", "Together these used 7.9 vCPU-minutes."]}}